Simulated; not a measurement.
{"film": "amorphous Ga–Zn oxide (Ga:Zn = 2:1)", "defect": "one added H", "method": "Plane-wave PAW DFT in VASP 6.6.1, with the potentials In_d, Ga_d_GW, Zn, O and H, at 450 eV, in a periodic amorphous cell of about 72 metal atoms, made self-consistent at the one k-point (¼, ¼, ¼). Each run begins with a rough one in PBEsol, which in a charged cell gives a BRMIX warning, as it starts from neutral atoms. Every run is a single point at a structure that r²SCAN relaxed in our DFT code, in a cell that a learned potential had quenched. A defect's structure is a minimum from a search about one site. It needn't be the lowest there, nor its charge the stable one. The cell has one defect for about 100 O, and a uniform background cancels any charge. Its O are matched to the perfect film's by the least movement, which also names any vacant site, and a distance from the defect is from the nearest of that site and its H. r²SCAN and LAK are meta-GGAs, and HSE06 is a screened hybrid. A quadrupole coupling, as NMR sees it, is C_Q = eQV_zz/h, where V_zz is the largest principal value in size of the electric field gradient at the nucleus, with the atoms at rest and no spin. η is that tensor's asymmetry, from 0 to 1, and near 1 the sign of C_Q means little. Q is 2.85783 for ²H, −25.58 for ¹⁷O, 772 for ¹¹⁵In, 107 for ⁷¹Ga and 122 for ⁶⁷Zn, in mb (Pyykkö, Mol. Phys. 116, 1328, 2018), the last good to 8%. The cores are frozen, so their polarisation is left out. The atoms described are any H, any hydroxyl's O, the nearest metal to any H on metal and, where electrons are trapped, the nearby metal or pair of metals whose spheres gain most s electrons in r²SCAN. Beside an H, those must also match the metals that hold the electrons in our DFT code. If that leaves no O or no metal, the most changed one is added, which is that within 4 Å whose 1s level the defect moves most, up or down. In, Ga and Zn count as bonded to O within 2.65, 2.35 and 2.5 Å, and to H within 2.45, 2.2 and 2.25, and H to O within 1.3.", "film's_making": "The film is modelled by 8 cubic, periodic and stoichiometric cells of 168 atoms, with no surface and no hydrogen of their own. A learned potential cooled each from a melt, at 10 K/ps from 1,900 to 700 K, at no pressure. r²SCAN relaxed the cells to zero pressure, though a cube keeps a shear stress of about 1 GPa, and aged them: it put a vacancy (neutral, and +2) or a proton at each O, or a hydride beside each metal atom, relaxed, undid that and relaxed again, and kept any form that was over 0.04 eV lower with no O–O or metal–metal bond. A wider search can still find lower ones. A sputtered or ALD film isn't made so, and its structure may differ.", "known_errors": "Against PySCF's r²SCAN with all electrons in 11 small molecules, the gradients at In, Ga and Zn were on average 10 to 12% too small with the usual potentials, and 2 to 4% with semicore ones, which free the next s and p shells. With either they were about 4% too small at O, and 3% too large at H. In four cells of amorphous InGaZnO₄, semicore potentials raised In's by 10%, Ga's by 9% and Zn's by 4%. No value here is corrected for that. In five defects' cells with the usual potentials, a cutoff of 600 eV or four k-points moved an element's in r²SCAN by under 1% on average. No larger cell was tried, and no second code has repeated a film.", "lab_check": "Against seven measured couplings of Zn, Ga and O in crystalline oxides and hydroxides, r²SCAN's median miss was 20%, which misses our bar of 15%, LAK's 20% and HSE06's 18%. r²SCAN's were 20 to 26% too small at three Ga, 43% at the one Zn, and up to 17% too large at three O. With semicore potentials, which we tried afterwards, its median miss was 18%. We found none at In or H, or in a film.", "series": "Quadrupole couplings: added H atoms in amorphous Ga–Zn oxide (Ga:Zn = 2:1)", "cell": {"name": "cell 5, site 152", "atoms_with_no_defect": "Ga48 Zn24 O96", "side_Å": 12.79, "film's_density_g/cm³": 5.08}, "charge": "−1", "hydrogen_is": "H on metal", "atoms_within_4_Å_of_the_defect_or_described_below,_by_their_numbers_in_this_cell,_xyz_in_Å": "H 168: 0.00 0.00 0.00; Ga 30: -0.11 -0.48 1.46; O 122: -1.86 -1.41 1.54; O 152: 0.04 2.69 0.98; O 101: 1.31 -1.46 2.17; O 113: -0.47 0.76 2.80; O 141: 0.61 -2.86 -0.35; O 115: -1.76 -0.07 -2.76; Ga 10: 0.85 1.98 2.47; Zn 69: -1.25 -3.04 0.23; O 124: 2.40 1.14 2.00; Ga 12: 0.73 3.20 -0.61; O 86: 0.01 2.57 -2.20; Ga 37: 0.21 -2.66 -2.13; O 165: -2.97 1.51 0.93; Zn 58: -1.81 1.85 -2.37; Ga 45: -3.36 -0.30 1.07; O 161: 3.55 0.03 0.00; Ga 40: 3.05 -0.77 1.72; O 139: 0.86 -1.32 -3.25; O 140: -1.65 -2.92 -1.69; O 81: 2.48 2.80 -0.55; Zn 48: -1.81 3.05 1.41; Zn 66: -2.92 -1.46 -2.07; Ga 32: 3.44 1.75 0.56", "about_this_form": ["This form came from a search for H on metal, which usually isn't the lowest at this charge: in r²SCAN a hydroxyl beside a metal–metal bond is often lower.", "The film doesn't go back once this defect is undone, so its changes include a lasting rearrangement."], "nuclei": [{"nucleus": "²H of atom 168", "is": "an H on metal", "neighbours_(and_how_many_O_each_metal_has)": "Ga at 1.54 Å (3 O); nearest O at 2.80 and 2.87 Å", "C_Q_MHz": {"r²SCAN": 0.079, "LAK": 0.082, "HSE06": 0.079}, "η": {"r²SCAN": 0.03, "LAK": 0.04, "HSE06": 0.03}}, {"nucleus": "¹⁷O of atom 122", "is": "the most changed O within 4 Å", "neighbours_(and_how_many_O_each_metal_has)": "Ga at 1.92 Å (4 O), Ga at 1.98 Å (3 O), Ga at 2.03 Å (5 O), Zn at 2.18 Å (4 O)", "from_the_defect_Å": 2.8, "in_the_perfect_film": "Ga at 1.84 Å (4 O), Ga at 1.87 Å (4 O), Zn at 1.93 Å (4 O)", "moved_from_there_Å": 0.29, "in_the_perfect_film_in_r²SCAN": {"C_Q_MHz": 4.38, "η": 0.53}, "C_Q_MHz": {"r²SCAN": 2.35, "LAK": 2.23, "HSE06": 2.45}, "η": {"r²SCAN": 0.92, "LAK": 0.91, "HSE06": 0.92}}, {"nucleus": "⁷¹Ga of atom 30", "is": "the nearest metal to an H on metal", "neighbours": "O at 1.86, 1.87 and 1.98 Å; H at 1.54 Å; nearest metal Ga at 2.83 Å", "from_the_defect_Å": 1.54, "in_the_perfect_film": "O at 1.84, 1.88, 1.92, 1.98 and 2.05 Å; nearest metal Ga at 2.71 Å", "moved_from_there_Å": 2.17, "in_the_perfect_film_in_r²SCAN": {"C_Q_MHz": -20.7, "η": 0.55}, "C_Q_MHz": {"r²SCAN": -33.2, "LAK": -33.0, "HSE06": -33.9}, "η": {"r²SCAN": 0.8, "LAK": 0.81, "HSE06": 0.81}}], "other_atoms_within_4_Å": {"columns": "the atom (and its neighbours), its distance from the defect in Å, C_Q in MHz in the perfect film in r²SCAN, the same here in r²SCAN, LAK and HSE06, and η here in r²SCAN", "rows": ["O 152 (Ga2Zn) 2.87 5.01 5.35 4.99 5.50 0.67", "O 101 (Ga2Zn) 2.93 4.68 6.20 5.82 6.36 0.41", "O 113 (Ga2Zn) 2.94 5.18 5.67 5.32 5.85 0.21", "O 141 (GaZn2) 2.95 3.91 4.39 4.05 4.57 0.71", "O 115 (GaZn2) 3.27 4.86 4.76 4.34 4.95 0.25", "Ga 10 (4 O) 3.28 14.3 10.0 10.0 10.3 0.34", "Zn 69 (4 O) 3.29 29.1 28.1 28.4 28.8 0.63", "O 124 (Ga3) 3.32 4.44 5.06 4.71 5.22 0.55", "Ga 12 (4 O) 3.33 6.1 8.0 7.9 8.1 0.67", "O 86 (Ga2Zn) 3.38 5.79 5.63 5.25 5.80 0.42", "Ga 37 (4 O) 3.41 -20.9 -21.4 -21.5 -22.1 0.90", "O 165 (Ga2Zn, was Ga2Zn2) 3.46 5.92 6.37 6.01 6.57 0.53", "Zn 58 (4 O) 3.51 27.6 30.7 31.1 30.9 0.34", "Ga 45 (4 O) 3.54 18.9 10.6 10.7 11.0 0.06", "O 161 (Ga3) 3.55 5.08 4.77 4.41 5.00 0.91", "Ga 40 (5 O) 3.58 17.6 14.1 14.1 14.5 0.87", "O 139 (Ga3) 3.61 5.90 6.06 5.65 6.28 0.20", "O 140 (GaZn3) 3.76 -1.34 -2.02 -2.04 -2.01 0.58", "O 81 (Ga2Zn) 3.78 3.80 4.56 4.19 4.75 0.70", "Zn 48 (4 O) 3.82 10.9 9.3 9.5 9.6 0.91", "Zn 66 (4 O) 3.86 -8.2 -9.0 -9.2 -9.4 0.85", "Ga 32 (4 O) 3.90 -14.2 19.3 19.4 19.9 0.53"]}, "run_times": ["r²SCAN ground state, with core levels and field gradients, in VASP, 2 runs (168 to 169 atoms): 448 to 681 s each on 16 vCPUs (AMD EPYC).", "LAK ground state, with core levels and field gradients, in VASP (169 atoms): 549 s on 16 vCPUs (Intel Xeon).", "HSE06 ground state, with core levels and field gradients, in VASP (169 atoms): 3,344 s on 16 vCPUs (Intel Xeon)."]}